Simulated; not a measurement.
{"formula": "MgTeO4", "space_group": "P2/c", "property": "point defect", "of": {"defect": "interstitial O"}, "method": {"name": "r²SCAN supercell at one k-point, searched from several starting structures in PBEsol, corrected for its size, and set against HSE06's band edges", "program": "VASP 6.6.1, with our DFT code for the band edges and the permittivity, and pydefect 0.10.1 for the correction"}, "notes": ["Charges from +2 to −2 were calculated, in a supercell of 96 atoms whose images lie 10.9 Å apart. There, at one mean-value k-point, away from Γ, VASP relaxed 16 defect structures with PBEsol, and then, with r²SCAN, the best at each charge that the defect held. A relaxation stops, often at its first step in the second functional, once it is predicted to gain under 4 meV more in the first or 8 meV in the second, and that gain is counted. One that runs out of steps may have up to 50 meV left. The size correction (after Kumagai and Oba) uses a static permittivity of 8.5 to 11.0 by axis.", "The remaining notes are on the crystal's structure and ground state.", "The gap in r²SCAN is typically 20 to 30% too narrow, by our tests."], "caution": "Some of these results are doubtful; see the notes after them.", "values": {"host_band_gap_eV": 3.62, "stable_charges": [1, 0], "further_charges_may_be_stable": true, "transition_levels": [{"charges": "+1/0", "above_valence_band_eV": 1.23, "below_conduction_band_eV": 2.38}], "formation_energy_with_fermi_level_at_valence_band_top_eV": {"+1": 2.34, "0": 3.57, "-1": 7.6, "-2": 11.38}, "formation_energy_with_fermi_level_in_mid_gap_eV": 3.57, "growth_for_these_energies": {"chemical_potentials_from_elements_at_0_K_eV": {"O": -0.98}, "in_equilibrium_with": ["solid Mg₃TeO₆ from the Materials Project", "solid Mg₂Te₃O₈ from the Materials Project"]}, "unpaired_electrons": {"+1": 1, "0": 0}, "capture_of_a_carrier": {"charge_before": 1, "captures": "electron", "zero_phonon_line_eV": 2.38, "relaxation_energy_eV": 2.07, "mean_phonon_energy_meV": null, "huang_rhys_factor": null, "classical_barrier_to_nonradiative_capture_eV": null, "emission_peak_if_radiative_eV": null, "emission_width_at_300_K_eV": null}}, "structure": {"cell": {"a": 4.689, "b": 5.599, "c": 5.038, "beta": 93.11}, "sites": [["Mg", "2e", 0, 0.1525, 0.25], ["Te", "2f", 0.5, 0.6662, 0.25], ["O", "4g", 0.24, 0.1229, 0.5949], ["O", "4g", 0.2818, 0.395, 0.0665]], "relaxed_in": "r²SCAN", "starting_structure": "a calculated one from the Materials Project"}, "ground_state": {"method": "r²SCAN", "program": "our DFT code", "energy_above_hull_meV_per_atom": 0, "magnetic_order": "none"}, "notes_on_the_results": {"notes": ["Aligned by the mean electrostatic potential, HSE06's valence-band top lies 0.88 eV below r²SCAN's, and its conduction-band bottom 0.30 eV above r²SCAN's, whose gap is 2.43 eV with the supercell's settings. These values leave out spin–orbit coupling, which hardly changes the ground state's gap. Unless it is said below, a deep level stays put while those edges move, so its depth changes by that edge's shift.", "No negative state was found to be stable in the gap (though the crossing (0/−1) lies only 0.42 eV inside the conduction band).", "At a charge of 0, it has 1 O at 1.42 Å. At a charge of +1, with one unpaired electron and 58% of the atoms' spin on one O, it has 1 O at 1.36 Å. At a charge of +2, it has 1 O at 1.37 Å.", "At a charge of −2 it or the atoms near it can rearrange, but the best such structure that was found misses being stable by 0.58 eV where it comes nearest: it has 1 Te at 1.88 Å, 2 Mg at 2.16 to 2.27 Å and 2 O at 2.24 to 2.28 Å, and one O atom has moved 1.0 Å away from it.", "By these energies the crystal can't form from O₂ at 1000 K and 1 bar (−1.10 eV for O), so the growth that needs the least of that gas is taken, whether or not it is the best. From its element at 0 K, whatever else that would form, it costs 0.98 eV less.", "At a charge of +1 the defect can capture an electron from the conduction-band bottom, which frees 2.38 eV. The atoms then rearrange, by 21.5 amu^½ Å in mass-weighted distance, and give 2.07 eV to phonons, so the emission peaks at 0.31 eV. Of that relaxation, 0.33 eV is the correction for the cell's size, mostly for the ions' polarisation beyond it. The motion and its forces are only those within the cell. An atom moves by 1.5 Å or more, so that distance is too long if a like site lies nearer. By the forces that set off that motion, the phonons' mean energy is 47 meV, and so the Huang–Rhys factor is 44. That makes the band 0.74 eV wide at half its height in the cold, and 0.87 eV at 300 K. The two states' parabolas cross 0.01 eV up, which is the classical barrier to capture without light. Any error in HSE06's gap passes into these energies. One pair of parabolas doesn't describe so long a move, so the phonons' energy, the Huang–Rhys factor and the barrier can't be trusted. By these energies so much of what the capture frees goes to phonons that it would hardly give light, so its peak and width are only for information. In our tests in GaN, this method's emission peaks were 0.15 to 0.9 eV too low.", "At a charge of +2, but for the move of the valence-band top to HSE06's, holes are bound hardly more deeply than in the perfect crystal, if at all, and may lie on the host. So that charge isn't counted. Whether a charge more positive than +1 is stable isn't known, since that turns on an energy that this method can't give.", "These numbers aren't settled, and are only for information. With the Fermi level at the valence-band top, the formation energy came out at 1.98 eV at a charge of +2. Counted from the valence-band top, the runs put the level (+2/+1) at 0.36 eV.", "Each charge's spin was chosen at a k-point that splits degenerate levels, and in PBEsol unless another came close there, so a higher one may be the true one. Only its likeliest places were calculated, so a lower one may have been missed. Only the nearest neighbours are listed, so longer bonds may be left out. HSE06 often makes so wide a gap too narrow, by a few tenths of an eV or, in the widest, by over 2 eV, so levels may lie further from one edge or both than is given, and one just inside the true gap may be missed. The edges' error also passes into the formation energies of charged states, and of those with a shallow or localised carrier."], "on_the_method": {"known_error": "This sort of defect wasn't checked systematically, but donors' levels deeper than 0.1 eV were 0.4 eV from measured ones on average, and anion vacancies' 0.6 eV; formation energies were 0.5 eV off for Schottky and Frenkel pairs, nearly all in halides, and a like calculation of neutral oxygen vacancies was 0.8 eV off."}}, "run_times": {"this_property": ["Our DFT code, r²SCAN single point (12 atoms, 72 k-points): 8 s on 4 vCPUs (Intel Xeon Platinum 8488C).", "Our DFT code, HSE06 single point with band energies (12 atoms, 72 k-points, bands at 1 k-point): 50 s on 16 vCPUs (Intel Xeon).", "Our DFT code, r²SCAN single point with band energies (12 atoms, 160 k-points, bands at 4 k-points): 12 s on 4 vCPUs (Intel Xeon).", "Our DFT code, r²SCAN DFPT Γ-point phonons, permittivity and Born charges with their ground state (12 atoms, 108 k-points, further k-points of its own for the field's response): 76 s on 4 vCPUs (AMD EPYC).", "pydefect, finite-size charge corrections, 16 runs: 2 to 3 s each on 4 vCPUs, summing to 38 s.", "Its runs, timed or not, include those on the perfect crystal, and any on an element, but not those behind its hull of competing phases."]}}